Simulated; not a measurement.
{"formula": "Y2Mg3Au4", "space_group": "P-3m1", "property": "orbital make-up of the electronic states", "method": {"name": "r²SCAN, with Löwdin's projections of the states", "program": "our DFT code", "known_error": "In our tests on 61 crystals, our DFT code and VASP agreed within 0.05 eV on a centre and 1 point on a share nine times in ten, but another choice of orbitals often changes a share by 10 to 60% of itself, and typically moves a centre by 0.1 eV, or by 0.3 for an early metal's d and 0.7 for a metal's p."}, "notes": ["Our DFT code projects the states on free atoms' orbitals, made orthogonal by Löwdin's method, and our own script averages over energy, so counts and shares are approximate.", "A shell's centre is the mean energy of the middle 80% of its filled states, over all its element's atoms, and its marks are the means around their 10% and 90% points. Its count includes its share of the bonds, so a formally empty shell has one too.", "Energies are from the Fermi level, and states are counted down to −12 eV, or −17 for Y 4d. A shell may have gaps between its marks, so its centre is a mean and needn't be a level. Weight in a distant band can pull a mark far out, and the centre too.", "Densities of states are of both spins, and are converged to about 5%, except beside narrow peaks and in dips. Those at the Fermi level are averaged over about 0.1 eV, so beside a steep edge they take in its tail.", "The d shell of Y is wide enough to take in part of the neighbours' states, so its weight in the filled states and at the Fermi level can be too high.", "These states are calculated without spin–orbit coupling, which would split Au 5d."], "caution": "Some of these results are doubtful; see the notes after them.", "structure": {"cell": {"a": 4.695, "c": 9.9}, "sites": [["Y", "2d", "1/3", "2/3", 0.2181], ["Mg", "1a", 0, 0, 0], ["Mg", "2d", "1/3", "2/3", 0.5757], ["Au", "2c", 0, 0, 0.3603], ["Au", "2d", "1/3", "2/3", 0.9198]], "relaxed_in": "r²SCAN", "starting_structure": "a calculated one from the Alexandria database"}, "values": {"filled_shells": {"Y 4d": {"electrons_per_atom": 2.4, "centre_eV": -2.41, "lower_mark_eV": -5.8, "upper_mark_eV": -0.2}, "Au 5d": {"electrons_per_atom": 9.7, "centre_eV": -4.95, "lower_mark_eV": -5.8, "upper_mark_eV": -3.9}}, "states_at_the_fermi_level_per_eV_per_atom": 0.52, "mean_states_per_eV_per_atom_in_ranges_from_the_fermi_level": {"−1.5 to 0 eV": 0.42, "−0.3 to 0 eV": 0.54, "0 to 0.3 eV": 0.38, "0 to 1.5 eV": 0.44}, "shares_at_the_fermi_level_percent": {"Y 4d": 46, "Au 5d": 5, "the rest": 49}, "states_at_the_fermi_level_per_eV_per_atom_of_its_element": {"Y 4d": 1.09, "Au 5d": 0.063}}, "ground_state": {"method": "r²SCAN", "program": "our DFT code", "energy_above_hull_meV_per_atom": 57, "magnetic_order": "none"}, "notes_on_the_results": {"notes": ["Within 1.5 eV of the Fermi level the density of states, per eV and atom and averaged over about 0.1 eV, is highest (0.59) at the upper end of that range. Within 1.5 eV of the Fermi level it is lowest (0.30) at −1.45 eV.", "The rest of the states lies in shells that aren't named, such as most elements' outer s, or in no orbital, as between the atoms. At the Fermi level it is so large that the named shells are a poor description. Most metals' empty p shells aren't projected on, so their neighbours' counts and shares take in part of that weight."]}, "run_times": {"this_property": ["Our DFT code, r²SCAN single point with density of states (9 atoms, 324 k-points, 1,792-point k-mesh for the density of states): 16 s on 16 vCPUs (AMD EPYC)."]}}